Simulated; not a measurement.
{"formula": "SrLa2ZnO5", "space_group": "I4/mcm", "property": "relaxed structure and formation energy", "method": {"name": "r²SCAN", "program": "dft", "known_error": "On oxides and halides in our tests, it missed measured formation enthalpies by 0.07 eV per atom and volumes by 1% on average. Its competing phases and elements may have used any of our builds. Put on one zero, their energies agreed within 0.13 meV per atom in nine of ten, but about one magnetic run in fifty ended in another state."}, "notes": ["A learned potential took the relaxation's first steps, and DFT finished it. No distortion of lower symmetry was looked for, except any that an order of spins or orbitals brings, so the crystal may be unstable against one.", "The hull is built from a list of measured and predicted phases of these elements, in the same method. Most of those were relaxed by a learned potential and then loosely by DFT, which in a few left the potential's cell as it was.", "A label such as O1 counts that element's sites, in the structure's order.", "Our list of phases has no other structure of this formula, so none was compared.", "The gap in r²SCAN is typically 20 to 30% too narrow, by our tests."], "structure": {"cell": {"a": 6.839, "c": 11.403}, "sites": [["Sr", "4a", 0, 0, 0.25], ["La", "8h", 0.1732, 0.6732, 0], ["Zn", "4b", 0, 0.5, 0.25], ["O", "4c", 0, 0, 0], ["O", "16l", 0.1494, 0.6494, 0.3632]], "relaxed_in": "r²SCAN", "before_relaxation": {"source": "a calculated one from the Alexandria database", "space_group": "I4/mcm", "cell": {"a": 6.877, "c": 11.527}, "sites": [["Sr", "4a", 0, 0, 0.25], ["La", "8h", 0.1745, 0.6745, 0], ["Zn", "4b", 0, 0.5, 0.25], ["O", "4c", 0, 0, 0], ["O", "16l", 0.15, 0.65, 0.3643]]}}, "values": {"formation_energy_eV_per_atom": -3.042, "energy_above_hull_meV_per_atom": 36, "cohesive_energy_eV_per_atom": 5.86, "band_gap_eV": 3.7, "gap_is_direct": false, "least_direct_gap_eV": 3.99, "density_g_per_cm3": 6.36, "volume_Å3_per_atom": 14.82, "magnetic_order": "none", "dimensions_of_bonding": 3, "is_polar": false, "nearest_neighbours_Å": {"Zn–O": 1.94, "La–O": 2.32, "Sr–O": 2.85}, "neighbours": {"Sr": "10 O (2 at 2.85 and 8 at 2.91 Å)", "La": "8 O (2 at 2.32, 2 at 2.53 and 4 at 2.71 Å), 2 Zn at 3.31 Å and 1 La at 3.35 Å", "Zn": "4 O at 1.94 Å [ZnO₄ tetrahedron, angles 96 to 116°]", "O1": "4 La at 2.53 Å and 2 Sr at 2.85 Å", "O2": "1 Zn at 1.94 Å, 3 La (1 at 2.32 and 2 at 2.71 Å) and 2 Sr at 2.91 Å"}, "shortest_distances_of_other_pairs_Å": {"Sr–Zn": 3.42, "Sr–La": 3.81}, "lowest_mixture_of_other_formulas": [{"formula": "La2O3", "space_group": "P-3m1", "share_of_atoms": 0.556, "formation_energy_eV_per_atom": -3.683, "structure_is_from": "the Materials Project"}, {"formula": "SrZnO2", "space_group": "Pnma", "share_of_atoms": 0.444, "formation_energy_eV_per_atom": -2.323, "structure_is_from": "the Materials Project"}], "energy_above_that_mixture_meV_per_atom": 36}, "notes_on_the_results": {"notes": ["Through its 10 O, Sr shares faces with 8 La, edges with 4 Sr and 4 Zn, and corners with 2 Sr and 8 La. Through its 8 O, La shares faces with 4 Sr and 5 La, edges with 2 Zn, and corners with 4 Sr, 2 La and 2 Zn. Through its 4 O, Zn shares edges with 4 Sr and 4 La, and corners with 4 La.", "The formation energy is relative to fcc Sr (ferromagnetic in r²SCAN, unlike the real metal; the moments lower that metal by about 8 meV per Sr atom), double hcp La, hcp Zn and O₂ molecules.", "No moments survive from a start with parallel spins.", "The band gap is indirect, from Γ to the zone-boundary point k = (0, 0, 1). The least direct gap lies at the zone-boundary point k = (0, 0, 1). Here k is in the reciprocal axes of the conventional cell."]}, "run_times": {"relaxation_and_ground_state": ["The learned potential PET-MAD, first guess at the structure, which DFT may not use (18 atoms): 13 s on 4 vCPUs (AMD EPYC).", "r²SCAN single point, 2 runs (18 atoms): 11 s (144 k-points) and 12 s (32 k-points, spin-polarised) on 4 vCPUs (AMD EPYC).", "r²SCAN relaxation (18 atoms, 32 k-points, 6 steps): 11 s on 4 vCPUs (AMD EPYC).", "r²SCAN single point with band energies, 2 runs (18 atoms, 32 k-points): 12 s (bands at 12 k-points) and 24 s (bands at 42 k-points) on 4 vCPUs (AMD EPYC).", "Together these used 5.5 vCPU-minutes."]}}